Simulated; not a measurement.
{"formula": "EuRh2", "space_group": "Fd-3m", "property": "optical response and colour of a metal", "method": {"name": "r²SCAN", "program": "dft", "known_error": "In our tests on 21 metals, its reflectance near 633 nm missed the measured one by 4 percentage points in the median, but by 19 to 28 in copper, TiN and AuAl₂, and in an earlier test by 38 in VN."}, "notes": ["The spectrum is that of independent particles, without local fields or spin–orbit coupling. The free electrons' damping isn't calculated, but taken as 0.1 eV. The transitions between bands are smeared by 0.1 eV, and their lifetimes, which would smooth peaks and dips, are left out.", "A reflectance is a flat surface's at normal incidence, and the colour is that of its mirror reflection in daylight. They and ε are means over polarisations. The film is free-standing and has that mean ε, and the sunlight is AM1.5G. The sphere is far smaller than the wavelength, and a value for a range is a mean over photon energy.", "These are the figures of the magnetic order that is given, and can change much with that order. The plasma energy and colour can be far off if the moments are false. r²SCAN misplaces the f levels of Eu, so the transitions from or to them are unreliable.", "The lowest plasmon is taken as the first energy at which ε₁ rises through zero with an ε₂ under 2, or under 5 if that zero is sharp. The strongest peak of energy loss can lie far higher. Over 8 eV ε₁ often grazes zero, so the plasmon can be many eV wide, and another zero could have counted. Its energy hasn't been tested against measurement.", "The remaining notes are on the crystal's structure and ground state.", "r²SCAN puts Eu's filled 4f levels too high, which narrows the gap of a compound of divalent Eu or closes it, and its volume can be 5% too small. It also binds trivalent Eu too weakly, by about 0.6 eV for each Eu atom beyond its usual error, in our test against measurement.", "r²SCAN can give a metal moments that are too large, or that the real one lacks, and can choose the wrong order."], "values": {"unscreened_plasma_energy_of_free_electrons_eV": 4.24, "lowest_plasmon_eV": 10.0, "interband_onset_eV": null, "reflectance_percent": {"450 nm": 55, "550 nm": 66, "633 nm": 69, "650 nm": 69}, "permittivity_at_633_nm": {"ε1": -14, "ε2": 25}, "interband_ε2": {"0.5 eV": 74, "0.75 eV": 61, "1 eV": 45, "1.25 eV": 40, "1.5 eV": 38, "2 eV": 24, "3 eV": 12, "5 eV": 7.7}, "plasmonic_quality_−ε1/ε2_at_633_nm": 0.54, "colour_CIELAB": {"L*": 85, "a*": -1, "b*": 9, "C*": 9}, "sunlight_absorbed_by_an_opaque_piece_percent": 34, "daylight_through_a_10_nm_film_percent": 21, "absorption_of_a_small_sphere_in_water_um2_per_um3": {"400 to 700 nm": 16, "700 to 1350 nm": 3.6}, "mean_interband_ε2_from_800_to_2500_nm": 49}, "structure": {"origin_choice": 2, "cell": {"a": 7.591}, "sites": [["Eu", "8a", 0.125, 0.125, 0.125], ["Rh", "16d", 0.5, 0.5, 0.5]], "relaxed_in": "r²SCAN", "starting_structure": "a measured one from the Crystallography Open Database"}, "ground_state": {"method": "r²SCAN", "program": "dft", "energy_above_hull_meV_per_atom": 0, "magnetic_order": "ferromagnetic"}, "notes_on_the_results": {"notes": ["With the transitions between bands, the lowest plasmon lies at 10.00 eV, where the mean ε₁ rises through zero and ε₂, with the free electrons' part, is 1.0.", "The mean ε₂ of the transitions between bands is already over 1 at 0.3 eV, the lowest energy that is looked at, so no onset is given. A clear window, in which it stays under 1 just above the plasmon, is looked for only where the plasmon lies under 5 eV.", "The absorption of a small sphere of it in water has no strong, clear peak between 0.5 and 5 eV, but rises to 70 μm² per μm³ by 5 eV. The sphere's plasmon needs ε₁ near −3.5 and a small ε₂."]}, "run_times": {"this_property": ["r²SCAN single point with independent-particle optics (6 atoms, 1,024 k-points, 77 empty bands, spin-polarised): 11 min on 4 vCPUs (AMD EPYC)."]}}